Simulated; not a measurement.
{"formula": "ZrC", "space_group": "Fm-3m", "property": "the elastic constants, and the bulk, shear and Young's moduli, in HSE06", "method": {"name": "small strains in HSE06, starting from the crystal as relaxed in HSE06", "program": "dft", "run_in": "HSE06", "as_run": ["The DFT code strained the relaxed crystal in HSE06. Its stresses are corrected for a coarse k-mesh by runs of r²SCAN. r²SCAN has next to no gap there, so that correction is rough."], "in_general": "The crystal is relaxed in HSE06, with D3 dispersion if its ground state is in HSE06+D3 or has layers, chains or molecules, and strained slightly along each independent direction, in its magnetic order. Each cell's atoms are relaxed on a coarse k-mesh, and r²SCAN's change of stress on a fine one corrects for that, except in magnetic, correlated or nearly gapless insulators. The moduli are Hill's means at 0 K. The DFT code relaxes the crystal and each strained cell's atoms, and gives the stresses. Our own scripts combine them and fit the constants."}, "caution": "Some of these results are doubtful; see the notes after them.", "values": {"bulk_modulus_in_HSE06_in_GPa": 238, "shear_modulus_in_HSE06_in_GPa": 182, "Young's_modulus_in_HSE06_in_GPa": 435}, "structure": {"cell": {"a": 4.691}, "sites": [["Zr", "4a", 0, 0, 0], ["C", "4b", 0.5, 0.5, 0.5]], "relaxed_in": "HSE06", "starting_structure": "a measured one from the Crystallography Open Database"}, "notes_on_the_results": {"notes": ["The DFT code strained the relaxed crystal in HSE06. Its stresses are corrected for a coarse k-mesh by runs of r²SCAN. r²SCAN has next to no gap there, so that correction is rough.", "Elastic constants in GPa (atoms relaxed under strains of about 2%): C₁₁ = 495, C₁₂ = 109, C₄₄ = 175.", "A polycrystal, by Hill's mean: bulk modulus 238 GPa, shear modulus 182 GPa, Young's modulus 435 GPa, Poisson's ratio 0.19.", "With 2,744 k-points on the coarse mesh in place of 1,728, the bulk and shear moduli are 238 and 182 GPa, and single strains' stiffnesses move by up to 1%.", "Held at the hybrid's lattice and not its own, and with its atoms relaxed, r²SCAN gives a bulk modulus of 243 GPa and a shear modulus of 177 GPa."], "on_the_method": {"caveats": ["With 2,744 k-points on the coarse mesh in place of 1,728, the bulk and shear moduli are 238 and 182 GPa, and single strains' stiffnesses move by up to 1%."]}}, "run_times": {"this_calculation": ["r²SCAN relaxation in a fixed cell for the elastic constants (2 atoms, 25×25×25 k-mesh, 1 step): 4 s on 4 vCPUs (Intel Xeon).", "r²SCAN relaxation in a fixed cell for the elastic constants, 2 runs (2 atoms, 25×25×25 k-mesh, 1 step): 35 to 36 s each on 16 vCPUs (Intel Xeon).", "HSE06 relaxation in a fixed cell for the elastic constants, 2 runs (2 atoms, 12×12×12 k-mesh, 1 step): 47 s to 2.1 min each on 16 vCPUs (Intel Xeon).", "r²SCAN single point for the elastic constants, 6 runs (2 atoms): from 2 s (12×12×12 k-mesh) to 15 s (25×25×25 k-mesh) on 4 vCPUs, summing to 43 s.", "HSE06 single point for the elastic constants, 2 runs (2 atoms, 14×14×14 k-mesh): 96 s to 2.9 min each on 16 vCPUs.", "Together these used 2.3 vCPU-hours."]}}